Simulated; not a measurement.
{"material": "amorphous Hf₀.₇Ti₀.₃O₂ on Ge", "family": "amorphous insulators on silicon, germanium and other cubic channels", "design": {"channel": "Ge", "host": "Hf", "guest": "Ti", "share": 0.3, "nitrogen": 0}, "what": "one periodic stack of amorphous Hf₀.₇Ti₀.₃O₂ and Ge(001), with two interfaces", "formula": "Hf28Ti12Ge88O96", "method": "A stack is periodic, with two abrupt interfaces on Ge(001), and has no native oxide, interlayer, hydrogen or fixed charge. The insulator has just enough extra anions to take the electrons of the faces' cut bonds. The insulator was melted and quenched between the faces by the learned potential PET-MAD, with every mass set to 25 u, under restraints that keep the channel whole, its back bonds free of anions, the anions apart and the film unpolarised. Then r²SCAN relaxed it for up to about eight steps at one k-point, with the channel's inner planes held, and lined up the two sides by the potentials at their atoms. The insulator's edges are medians over 6 cells of the glass alone, which PET-MAD quenched and r²SCAN relaxed. They are from PBE0 with 1/ε∞ of exact exchange, in one snapshot of PET-MAD's zero-point and 300 K vibrations. The channel's edges are HSE06's at r²SCAN's lattice, with the valence edge raised as spin–orbit coupling raises r²SCAN's. The code is our DFT code, but for the channel's lattice and spin–orbit shift and the glass's ε∞, which are VASP's.", "check_against_measurements": {"summary": "This method failed its check, against internal photoemission from one group on 12 channels and photoemission from seven groups on silicon. Between channels, a change in the insulator's conduction edge over the channel's valence edge was 0.68 eV off (root mean square), where 0.5 was allowed and predicting no change gives 0.70. A change of insulator was 0.69 eV off for electrons, against 0.64, and 0.87 for holes, against 0.92. Without silica, both were about twice as far off as predicting no change. Against internal photoemission, the conduction edges of insulators other than silica lay 0.5 eV too low on silicon, on average, and 0.5 eV too high on germanium. Barriers for holes were 0.7 eV too high on average, and Al₂O₃'s and HfO₂'s on silicon 0.9 to 2.3 eV too high. Nine of the alloy channels weren't compared, SiGe among them. The channel's gap, which the barrier for electrons subtracts, is unchecked, as are the density, the permittivity and the bonds.", "properties": {}}, "caveats": ["The potential feels no long-range field, and it sets where the ions near the interface end up, and so the interface's dipole. Melting eight pairs again in r²SCAN moved their mean barriers by up to 0.7 eV, and the standard errors leave that out.", "A stack has a gap if r²SCAN gives it over 0.3 eV at its one k-point. The others are averaged in, and the mean is unsound if they are the majority.", "By our own rule, a cell is partly crystallised if its cations' strongest Bragg peak is over half a perfect crystal's. Glassy ones have 0.15 to 0.4 of it, and some lie between.", "The hybrid's gaps of these glasses can miss those of real films by about 2 eV either way. Silica's is 9.9 eV against a measured 8.9 (Afanas'ev and Stesmans, 2000)."], "against_photoemission": "This very pair wasn't compared. In the check's HfO₂ on Ge, the insulator's conduction edge over the channel's valence edge is 0.52 eV above one group's measured value, and the barrier for holes is within 0.1 eV of what follows from that group's gap of the insulator. This design may miss by another amount.", "this_stack": {"electron_barrier_ev": 1.9, "hole_barrier_ev": 2.773, "r2scan_gap_at_one_k_point_ev": 0.9}, "mean_of_all_stacks": {"electron_barrier_ev": 1.881, "hole_barrier_ev": 2.792, "percent_with_a_gap": 90.0}, "partly_crystallised": false, "strongest_bragg_peak_of_the_cations": 0.215, "mean_atom_of_the_channel_faces": {"bonds_to_insulator_anions": 2.125, "bonds_to_insulator_cations": 0.0, "bonds_along_the_face": 0.0, "share_with_under_four_bonds": 0.0}, "largest_force_left_ev_angstrom": 0.048, "quench_ps": 13.8, "structure_from_learned_potential": {"lattice_angstrom": [[11.361, 0.0, 0.0], [0.0, 11.361, 0.0], [0.0, 0.0, 31.008]], "sites_fractional": [["Ge", 0.0223, 0.0207, 0.4602], ["Ge", 0.2199, 0.2413, 0.462], ["Ge", 0.9807, 0.4711, 0.4573], ["Ge", 0.2857, 0.7794, 0.4556], ["Ge", 0.4867, 0.9922, 0.4612], ["Ge", 0.7625, 0.2688, 0.4591], ["Ge", 0.5139, 0.5333, 0.4523], ["Ge", 0.7324, 0.7258, 0.4642], ["Ge", 0.1195, 0.3701, 0.4095], ["Ge", 0.3728, 0.1329, 0.4172], ["Ge", 0.1295, 0.8795, 0.4145], ["Ge", 0.3817, 0.6407, 0.4059], ["Ge", 0.6242, 0.3813, 0.4132], ["Ge", 0.8771, 0.1261, 0.4145], ["Ge", 0.6302, 0.8767, 0.4172], ["Ge", 0.8717, 0.6225, 0.4158], ["Ge", 0.9969, 0.2466, 0.3652], ["Ge", 0.2525, 0.005, 0.3682], ["Ge", 0.0011, 0.7498, 0.37], ["Ge", 0.2505, 0.5023, 0.3671], ["Ge", 0.4994, 0.2514, 0.369], ["Ge", 0.7511, 0.0005, 0.3693], ["Ge", 0.5106, 0.7615, 0.3647], ["Ge", 0.7519, 0.5012, 0.3669], ["Ge", 0.125, 0.125, 0.3206], ["Ge", 0.375, 0.375, 0.3206], ["Ge", 0.125, 0.625, 0.3206], ["Ge", 0.375, 0.875, 0.3206], ["Ge", 0.625, 0.125, 0.3206], ["Ge", 0.875, 0.375, 0.3206], ["Ge", 0.625, 0.625, 0.3206], ["Ge", 0.875, 0.875, 0.3206], ["Ge", 0.0, 0.0, 0.2748], ["Ge", 0.25, 0.25, 0.2748], ["Ge", 0.0, 0.5, 0.2748], ["Ge", 0.25, 0.75, 0.2748], ["Ge", 0.5, 0.0, 0.2748], ["Ge", 0.75, 0.25, 0.2748], ["Ge", 0.5, 0.5, 0.2748], ["Ge", 0.75, 0.75, 0.2748], ["Ge", 0.125, 0.375, 0.229], ["Ge", 0.375, 0.125, 0.229], ["Ge", 0.125, 0.875, 0.229], ["Ge", 0.375, 0.625, 0.229], ["Ge", 0.625, 0.375, 0.229], ["Ge", 0.875, 0.125, 0.229], ["Ge", 0.625, 0.875, 0.229], ["Ge", 0.875, 0.625, 0.229], ["Ge", 0.0, 0.25, 0.1832], ["Ge", 0.25, 0.0, 0.1832], ["Ge", 0.0, 0.75, 0.1832], ["Ge", 0.25, 0.5, 0.1832], ["Ge", 0.5, 0.25, 0.1832], ["Ge", 0.75, 0.0, 0.1832], ["Ge", 0.5, 0.75, 0.1832], ["Ge", 0.75, 0.5, 0.1832], ["Ge", 0.125, 0.125, 0.1374], ["Ge", 0.375, 0.375, 0.1374], ["Ge", 0.125, 0.625, 0.1374], ["Ge", 0.375, 0.875, 0.1374], ["Ge", 0.625, 0.125, 0.1374], ["Ge", 0.875, 0.375, 0.1374], ["Ge", 0.625, 0.625, 0.1374], ["Ge", 0.875, 0.875, 0.1374], ["Ge", 0.9934, 0.0087, 0.0914], ["Ge", 0.2451, 0.2548, 0.0902], ["Ge", 0.9942, 0.5051, 0.0925], ["Ge", 0.2479, 0.7496, 0.0909], ["Ge", 0.4969, 0.0027, 0.0929], ["Ge", 0.7512, 0.2508, 0.0869], ["Ge", 0.5021, 0.4952, 0.0892], ["Ge", 0.7438, 0.7546, 0.0908], ["Ge", 0.1087, 0.3789, 0.0468], ["Ge", 0.3745, 0.1246, 0.0469], ["Ge", 0.1241, 0.8855, 0.0483], ["Ge", 0.3646, 0.6127, 0.0466], ["Ge", 0.6246, 0.3768, 0.0372], ["Ge", 0.8615, 0.1104, 0.0393], ["Ge", 0.6023, 0.8682, 0.0463], ["Ge", 0.868, 0.6255, 0.046], ["Ge", 0.9846, 0.2567, 0.9993], ["Ge", 0.2719, 0.9797, 0.9999], ["Ge", 0.9664, 0.7885, 0.0093], ["Ge", 0.2334, 0.4978, 0.0], ["Ge", 0.5227, 0.2107, 0.9964], ["Ge", 0.7177, 0.975, 0.9911], ["Ge", 0.4663, 0.7483, 0.9992], ["Ge", 0.7204, 0.5435, 0.9944], ["O", 0.9929, 0.5686, 0.9124], ["Hf", 0.7364, 0.449, 0.6434], ["O", 0.7649, 0.8227, 0.6984], ["O", 0.6196, 0.6235, 0.4793], ["O", 0.6246, 0.271, 0.7242], ["O", 0.5406, 0.0576, 0.5084], ["Hf", 0.6164, 0.8893, 0.7333], ["Hf", 0.7696, 0.0619, 0.8233], ["O", 0.7344, 0.2253, 0.8009], ["O", 0.4425, 0.2072, 0.9463], ["O", 0.1223, 0.3331, 0.7222], ["O", 0.1518, 0.3832, 0.8217], ["O", 0.802, 0.7651, 0.512], ["O", 0.4112, 0.4804, 0.4894], ["Hf", 0.6509, 0.732, 0.9239], ["O", 0.2433, 0.8113, 0.918], ["Hf", 0.0857, 0.8882, 0.6346], ["O", 0.3689, 0.4708, 0.7199], ["O", 0.8704, 0.3085, 0.9654], ["O", 0.4008, 0.2865, 0.7594], ["O", 0.7522, 0.0902, 0.6666], ["Hf", 0.3709, 0.6995, 0.8849], ["Hf", 0.8699, 0.6901, 0.6565], ["O", 0.4167, 0.5881, 0.8399], ["O", 0.018, 0.7885, 0.9555], ["O", 0.8083, 0.7312, 0.8964], ["O", 0.5272, 0.0287, 0.7147], ["O", 0.5557, 0.7513, 0.8692], ["O", 0.5674, 0.4308, 0.7967], ["O", 0.4114, 0.1847, 0.6747], ["O", 0.8015, 0.4309, 0.7785], ["O", 0.2485, 0.4956, 0.5712], ["O", 0.9509, 0.7825, 0.7691], ["O", 0.927, 0.0502, 0.9298], ["Hf", 0.5719, 0.1228, 0.9011], ["O", 0.834, 0.3845, 0.8798], ["Hf", 0.9015, 0.1187, 0.6353], ["O", 0.222, 0.5553, 0.7745], ["O", 0.7331, 0.5535, 0.9373], ["O", 0.4654, 0.6993, 0.9425], ["Hf", 0.5702, 0.631, 0.8152], ["O", 0.1378, 0.7383, 0.8038], ["Hf", 0.9038, 0.9095, 0.7293], ["O", 0.5423, 0.8278, 0.7882], ["O", 0.0273, 0.0018, 0.7673], ["O", 0.1232, 0.1284, 0.4802], ["O", 0.7241, 0.9614, 0.5646], ["O", 0.5645, 0.2766, 0.8742], ["Hf", 0.2466, 0.3848, 0.7618], ["O", 0.7837, 0.4221, 0.5787], ["O", 0.7052, 0.6298, 0.6472], ["O", 0.2488, 0.6951, 0.5005], ["O", 0.6926, 0.5466, 0.8518], ["O", 0.5171, 0.5958, 0.7508], ["Ti", 0.8453, 0.3073, 0.5502], ["O", 0.9984, 0.2036, 0.8545], ["O", 0.1733, 0.6152, 0.9706], ["Hf", 0.3738, 0.1201, 0.7385], ["Hf", 0.0467, 0.8847, 0.821], ["Hf", 0.9037, 0.2147, 0.9098], ["O", 0.3829, 0.885, 0.4787], ["O", 0.7537, 0.1494, 0.8843], ["Hf", 0.0755, 0.1458, 0.7249], ["O", 0.3706, 0.6129, 0.6518], ["O", 0.7955, 0.1815, 0.5855], ["Ti", 0.6623, 0.6354, 0.7128], ["Ti", 0.4717, 0.9304, 0.8284], ["O", 0.2311, 0.0788, 0.7063], ["Hf", 0.0147, 0.4132, 0.6774], ["Hf", 0.1108, 0.6878, 0.7387], ["Ti", 0.3455, 0.0966, 0.6295], ["O", 0.6209, 0.4819, 0.6975], ["O", 0.2761, 0.739, 0.7204], ["Hf", 0.2125, 0.5851, 0.6304], ["O", 0.834, 0.6024, 0.7146], ["Ti", 0.2699, 0.9534, 0.8918], ["O", 0.1321, 0.4125, 0.6287], ["Hf", 0.2504, 0.5241, 0.5098], ["Ti", 0.849, 0.5503, 0.8878], ["Ti", 0.7865, 0.2955, 0.745], ["Ti", 0.3974, 0.6464, 0.7081], ["Hf", 0.1105, 0.5634, 0.8258], ["O", 0.2304, 0.3271, 0.5106], ["O", 0.9149, 0.5273, 0.6388], ["O", 0.8881, 0.9483, 0.8476], ["O", 0.0016, 0.2837, 0.5628], ["O", 0.6372, 0.6817, 0.9917], ["O", 0.8487, 0.8746, 0.9858], ["O", 0.0114, 0.5504, 0.7614], ["O", 0.1531, 0.738, 0.6135], ["O", 0.7193, 0.2273, 0.5126], ["O", 0.1192, 0.5681, 0.6864], ["O", 0.1936, 0.1884, 0.7791], ["Hf", 0.8718, 0.8819, 0.5529], ["O", 0.6843, 0.9078, 0.9364], ["O", 0.6295, 0.1121, 0.9687], ["O", 0.3863, 0.883, 0.9862], ["O", 0.0143, 0.7882, 0.6885], ["O", 0.6134, 0.0156, 0.8445], ["O", 0.2437, 0.046, 0.9474], ["O", 0.2532, 0.2297, 0.8784], ["O", 0.4255, 0.0189, 0.8865], ["O", 0.9279, 0.5883, 0.8336], ["O", 0.5126, 0.0924, 0.6074], ["O", 0.836, 0.3633, 0.6889], ["Ti", 0.8566, 0.5847, 0.7768], ["O", 0.9916, 0.0107, 0.6822], ["O", 0.7587, 0.9739, 0.7644], ["Hf", 0.6855, 0.3622, 0.8409], ["O", 0.2911, 0.3929, 0.9641], ["Hf", 0.5961, 0.1744, 0.6686], ["O", 0.5406, 0.7519, 0.6998], ["O", 0.0342, 0.8021, 0.8792], ["O", 0.7131, 0.6751, 0.7723], ["O", 0.9818, 0.9972, 0.597], ["O", 0.9195, 0.7871, 0.6053], ["Hf", 0.2598, 0.2331, 0.9397], ["Hf", 0.9023, 0.8822, 0.9137], ["Hf", 0.1661, 0.3218, 0.5748], ["O", 0.4026, 0.0247, 0.7917], ["O", 0.2418, 0.9732, 0.6284], ["O", 0.6287, 0.3119, 0.6332], ["O", 0.2701, 0.1974, 0.5957], ["O", 0.9099, 0.2015, 0.7453], ["O", 0.1623, 0.0041, 0.8519], ["O", 0.0754, 0.515, 0.4982], ["O", 0.0142, 0.2296, 0.6623], ["Hf", 0.6358, 0.1035, 0.559], ["O", 0.0831, 0.234, 0.9537], ["O", 0.8757, 0.367, 0.4841], ["Ti", 0.5162, 0.4137, 0.7415], ["Ti", 0.145, 0.2169, 0.8356], ["Ti", 0.11, 0.6825, 0.9216], ["O", 0.9602, 0.961, 0.5061], ["O", 0.3432, 0.8434, 0.8481], ["O", 0.208, 0.6105, 0.8784]]}, "structure_after_r2scan": {"lattice_angstrom": [[11.361, 0.0, 0.0], [0.0, 11.361, 0.0], [0.0, 0.0, 31.008]], "sites_fractional": [["Ge", 0.0234, 0.0188, 0.4594], ["Ge", 0.2183, 0.2385, 0.4596], ["Ge", 0.9824, 0.4711, 0.4555], ["Ge", 0.2871, 0.7796, 0.4554], ["Ge", 0.4883, 0.9893, 0.4596], ["Ge", 0.7673, 0.269, 0.4576], ["Ge", 0.5155, 0.5326, 0.4518], ["Ge", 0.7334, 0.7217, 0.4628], ["Ge", 0.1194, 0.369, 0.4084], ["Ge", 0.3744, 0.1315, 0.4171], ["Ge", 0.1298, 0.8778, 0.4144], ["Ge", 0.383, 0.6403, 0.4059], ["Ge", 0.6244, 0.3795, 0.4135], ["Ge", 0.8779, 0.124, 0.4143], ["Ge", 0.6312, 0.8745, 0.417], ["Ge", 0.8721, 0.6211, 0.4148], ["Ge", 0.9961, 0.2452, 0.3644], ["Ge", 0.2524, 0.0041, 0.3678], ["Ge", 0.0012, 0.7496, 0.3688], ["Ge", 0.2512, 0.5026, 0.3665], ["Ge", 0.4994, 0.2506, 0.3681], ["Ge", 0.7507, 0.9994, 0.3682], ["Ge", 0.511, 0.7612, 0.364], ["Ge", 0.7512, 0.4999, 0.3663], ["Ge", 0.125, 0.125, 0.3206], ["Ge", 0.375, 0.375, 0.3206], ["Ge", 0.125, 0.625, 0.3206], ["Ge", 0.375, 0.875, 0.3206], ["Ge", 0.625, 0.125, 0.3206], ["Ge", 0.875, 0.375, 0.3206], ["Ge", 0.625, 0.625, 0.3206], ["Ge", 0.875, 0.875, 0.3206], ["Ge", 0.0, 0.0, 0.2748], ["Ge", 0.25, 0.25, 0.2748], ["Ge", 0.0, 0.5, 0.2748], ["Ge", 0.25, 0.75, 0.2748], ["Ge", 0.5, 0.0, 0.2748], ["Ge", 0.75, 0.25, 0.2748], ["Ge", 0.5, 0.5, 0.2748], ["Ge", 0.75, 0.75, 0.2748], ["Ge", 0.125, 0.375, 0.229], ["Ge", 0.375, 0.125, 0.229], ["Ge", 0.125, 0.875, 0.229], ["Ge", 0.375, 0.625, 0.229], ["Ge", 0.625, 0.375, 0.229], ["Ge", 0.875, 0.125, 0.229], ["Ge", 0.625, 0.875, 0.229], ["Ge", 0.875, 0.625, 0.229], ["Ge", 0.0, 0.25, 0.1832], ["Ge", 0.25, 0.0, 0.1832], ["Ge", 0.0, 0.75, 0.1832], ["Ge", 0.25, 0.5, 0.1832], ["Ge", 0.5, 0.25, 0.1832], ["Ge", 0.75, 0.0, 0.1832], ["Ge", 0.5, 0.75, 0.1832], ["Ge", 0.75, 0.5, 0.1832], ["Ge", 0.125, 0.125, 0.1374], ["Ge", 0.375, 0.375, 0.1374], ["Ge", 0.125, 0.625, 0.1374], ["Ge", 0.375, 0.875, 0.1374], ["Ge", 0.625, 0.125, 0.1374], ["Ge", 0.875, 0.375, 0.1374], ["Ge", 0.625, 0.625, 0.1374], ["Ge", 0.875, 0.875, 0.1374], ["Ge", 0.997, 0.0046, 0.0917], ["Ge", 0.2474, 0.2524, 0.0907], ["Ge", 0.9966, 0.5024, 0.0928], ["Ge", 0.2501, 0.7461, 0.0912], ["Ge", 0.4993, 0.9999, 0.0929], ["Ge", 0.7547, 0.2466, 0.0868], ["Ge", 0.5046, 0.4925, 0.0899], ["Ge", 0.7469, 0.7515, 0.091], ["Ge", 0.1107, 0.374, 0.0475], ["Ge", 0.3755, 0.1218, 0.0466], ["Ge", 0.1263, 0.8808, 0.0479], ["Ge", 0.3684, 0.6089, 0.047], ["Ge", 0.628, 0.3729, 0.0371], ["Ge", 0.8662, 0.1043, 0.0393], ["Ge", 0.6067, 0.8647, 0.0467], ["Ge", 0.872, 0.622, 0.0455], ["Ge", 0.9911, 0.2476, 0.0007], ["Ge", 0.277, 0.9727, 0.0005], ["Ge", 0.9697, 0.7831, 0.0087], ["Ge", 0.2414, 0.486, 0.0021], ["Ge", 0.5268, 0.2055, 0.997], ["Ge", 0.7242, 0.9688, 0.9926], ["Ge", 0.4737, 0.7421, 0.001], ["Ge", 0.7249, 0.5386, 0.9948], ["O", 0.9918, 0.5608, 0.9155], ["Hf", 0.7442, 0.4337, 0.6428], ["O", 0.7739, 0.8073, 0.6988], ["O", 0.6204, 0.6221, 0.4793], ["O", 0.6305, 0.2508, 0.723], ["O", 0.5494, 0.0507, 0.5066], ["Hf", 0.626, 0.8726, 0.7335], ["Hf", 0.7786, 0.0471, 0.8234], ["O", 0.7421, 0.2096, 0.801], ["O", 0.4507, 0.1928, 0.9466], ["O", 0.1252, 0.3196, 0.7226], ["O", 0.1643, 0.3738, 0.8223], ["O", 0.8071, 0.7571, 0.5105], ["O", 0.4125, 0.4812, 0.4892], ["Hf", 0.656, 0.7307, 0.9256], ["O", 0.2525, 0.799, 0.9186], ["Hf", 0.0932, 0.8781, 0.6345], ["O", 0.3784, 0.4536, 0.7198], ["O", 0.8789, 0.2971, 0.9656], ["O", 0.4055, 0.2657, 0.7562], ["O", 0.7572, 0.074, 0.6643], ["Hf", 0.3784, 0.6861, 0.8859], ["Hf", 0.8794, 0.6762, 0.6562], ["O", 0.427, 0.573, 0.8413], ["O", 0.0303, 0.7824, 0.956], ["O", 0.8112, 0.7288, 0.8972], ["O", 0.537, 0.0109, 0.7137], ["O", 0.5633, 0.7384, 0.8701], ["O", 0.5744, 0.4067, 0.7967], ["O", 0.4122, 0.1565, 0.6713], ["O", 0.8127, 0.4127, 0.7773], ["O", 0.2489, 0.4921, 0.5695], ["O", 0.9613, 0.7704, 0.7693], ["O", 0.9356, 0.0372, 0.9313], ["Hf", 0.5836, 0.1031, 0.9034], ["O", 0.8394, 0.3715, 0.881], ["Hf", 0.9084, 0.1049, 0.6342], ["O", 0.2316, 0.5397, 0.7732], ["O", 0.737, 0.5478, 0.9376], ["O", 0.4712, 0.6933, 0.9439], ["Hf", 0.5777, 0.6198, 0.8158], ["O", 0.1509, 0.726, 0.8026], ["Hf", 0.9122, 0.8956, 0.7296], ["O", 0.5525, 0.8106, 0.7888], ["O", 0.0327, 0.9897, 0.7679], ["O", 0.1228, 0.1275, 0.4797], ["O", 0.7363, 0.9543, 0.5628], ["O", 0.5753, 0.2566, 0.8754], ["Hf", 0.2536, 0.3683, 0.7612], ["O", 0.7881, 0.4134, 0.5779], ["O", 0.7146, 0.614, 0.6484], ["O", 0.2516, 0.6953, 0.5006], ["O", 0.7013, 0.5308, 0.8507], ["O", 0.5259, 0.5776, 0.7517], ["Ti", 0.8537, 0.3018, 0.5488], ["O", 0.0085, 0.1951, 0.8562], ["O", 0.1805, 0.599, 0.9702], ["Hf", 0.3829, 0.0975, 0.7371], ["Hf", 0.0583, 0.8713, 0.8203], ["Hf", 0.913, 0.2002, 0.9112], ["O", 0.3822, 0.8865, 0.4785], ["O", 0.765, 0.1341, 0.8847], ["Hf", 0.0823, 0.131, 0.7255], ["O", 0.3804, 0.5952, 0.6515], ["O", 0.8076, 0.1746, 0.5842], ["Ti", 0.6729, 0.6178, 0.7132], ["Ti", 0.4831, 0.9156, 0.8293], ["O", 0.2334, 0.0508, 0.7123], ["Hf", 0.0247, 0.3963, 0.6751], ["Hf", 0.1209, 0.6741, 0.7375], ["Ti", 0.358, 0.0835, 0.6222], ["O", 0.6331, 0.464, 0.6988], ["O", 0.2874, 0.7224, 0.72], ["Hf", 0.2215, 0.5724, 0.6302], ["O", 0.8458, 0.5877, 0.715], ["Ti", 0.2798, 0.9395, 0.8921], ["O", 0.1477, 0.3968, 0.6288], ["Hf", 0.2513, 0.5244, 0.5082], ["Ti", 0.8518, 0.5351, 0.8878], ["Ti", 0.7914, 0.2778, 0.7433], ["Ti", 0.4076, 0.6285, 0.7079], ["Hf", 0.1223, 0.5534, 0.8246], ["O", 0.2331, 0.3267, 0.5077], ["O", 0.9237, 0.513, 0.6383], ["O", 0.9015, 0.938, 0.8476], ["O", 0.0102, 0.2844, 0.5618], ["O", 0.642, 0.6756, 0.9928], ["O", 0.847, 0.8587, 0.9834], ["O", 0.0224, 0.5407, 0.7627], ["O", 0.1631, 0.7276, 0.6153], ["O", 0.7291, 0.2211, 0.5111], ["O", 0.126, 0.5537, 0.6857], ["O", 0.1961, 0.1793, 0.7803], ["Hf", 0.8806, 0.8696, 0.5515], ["O", 0.6746, 0.9091, 0.9383], ["O", 0.6404, 0.1109, 0.9718], ["O", 0.3919, 0.8765, 0.9887], ["O", 0.023, 0.7752, 0.6885], ["O", 0.6259, 0.997, 0.846], ["O", 0.2515, 0.0347, 0.9473], ["O", 0.2625, 0.2196, 0.8796], ["O", 0.4364, 0.0031, 0.8869], ["O", 0.9376, 0.5703, 0.8346], ["O", 0.5263, 0.0806, 0.6044], ["O", 0.8442, 0.3459, 0.6873], ["Ti", 0.8658, 0.5664, 0.7772], ["O", 0.9975, 0.9967, 0.6818], ["O", 0.7657, 0.9569, 0.7652], ["Hf", 0.6921, 0.3434, 0.8413], ["O", 0.3021, 0.3766, 0.9685], ["Hf", 0.6019, 0.1555, 0.6662], ["O", 0.5502, 0.7343, 0.7009], ["O", 0.0442, 0.786, 0.8781], ["O", 0.7231, 0.6569, 0.7726], ["O", 0.9907, 0.9855, 0.5964], ["O", 0.926, 0.7758, 0.6054], ["Hf", 0.2684, 0.2208, 0.9408], ["Hf", 0.9156, 0.8696, 0.9122], ["Hf", 0.1766, 0.3162, 0.5721], ["O", 0.4166, 0.011, 0.7921], ["O", 0.2492, 0.9673, 0.6276], ["O", 0.6345, 0.2975, 0.6336], ["O", 0.2829, 0.1904, 0.5904], ["O", 0.9108, 0.1791, 0.743], ["O", 0.172, 0.9889, 0.8524], ["O", 0.0769, 0.5181, 0.4959], ["O", 0.0234, 0.214, 0.6609], ["Hf", 0.6486, 0.096, 0.5558], ["O", 0.0932, 0.2215, 0.9565], ["O", 0.8793, 0.3666, 0.4829], ["Ti", 0.5249, 0.3944, 0.7415], ["Ti", 0.1542, 0.211, 0.8366], ["Ti", 0.1146, 0.6671, 0.9225], ["O", 0.9654, 0.9558, 0.5058], ["O", 0.3533, 0.8283, 0.8484], ["O", 0.2135, 0.5988, 0.8791]]}, "definitions": "The barrier for holes is the channel's valence edge less the insulator's, and that for electrons is the insulator's conduction edge less the channel's. By our own rule, the glass's valence edge passes over one filled level for every 20 anions, which in oxides usually puts it 0.2 to 0.7 eV under the highest, and with nitrogen can put it further. Its conduction edge passes over up to as many empty levels that are spread over fewer than ten atoms.", "run_times": ["r²SCAN and HSE06 on the channel's crystal in our DFT code (8 atoms): 44 s on 16 vCPUs (Intel Xeon).", "melt, quench and vibrations of the glass with PET-MAD, 6 runs (99 atoms): 1,071 to 1,687 s each on 4 vCPUs (AMD EPYC, Intel Xeon).", "r²SCAN relaxation of the glass in our DFT code, 6 runs (99 atoms): 210 to 593 s each on 16 vCPUs (AMD EPYC).", "levels of the glass in our DFT code, once with HSE06 and twice with dielectric-dependent PBE0, 6 runs (99 atoms): 359 to 707 s each on 16 vCPUs (AMD EPYC, Intel Xeon).", "melt and quench of the insulator on the channel with PET-MAD, 10 runs (224 atoms): 594 to 1,054 s each on 16 vCPUs (AMD EPYC, Intel Xeon).", "r²SCAN relaxation of the stack in our DFT code, 10 runs (224 atoms): 370 to 899 s each on 16 vCPUs (AMD EPYC, Intel Xeon)."]}